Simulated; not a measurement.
{"formula": "CsNiIrF6", "space_group": "Imma", "property": "band gap", "method": {"name": "HSE06, without phonons or spin–orbit coupling, but for the values that name the coupling", "program": "dft", "known_error": "In our tests on 44 magnetic insulators of 3d metals, HSE06 missed the measured gap, mostly an edge of absorption, by 0.7 eV on average, and was usually too wide."}, "notes": ["Excitations within a partly filled d shell can absorb light far below this gap.", "That is with the moments along c, and is only an estimate, since a magnet's band edges may be other states in the two methods.", "The remaining notes are on the crystal's structure and ground state.", "r²SCAN+U can choose the wrong magnetic order, or give one to a crystal that really has none."], "structure": {"cell": {"a": 7.422, "b": 7.249, "c": 10.466}, "sites": [["Cs", "4e", 0, 0.25, 0.6069], ["Ni", "4c", 0.25, 0.25, 0.25], ["Ir", "4a", 0, 0, 0], ["F", "4e", 0, 0.25, 0.3119], ["F", "4e", 0, 0.25, 0.9152], ["F", "16j", 0.2035, 0.049, 0.1213]], "relaxed_in": "r²SCAN+U (U = 2.4 eV on Ni)", "starting_structure": "a guess, made by putting other elements into a known structure and scaling its cell"}, "values": {"band_gap_eV": 3.79, "gap_type": "direct", "valence_top_at": "Γ", "conduction_bottom_at": "Γ", "least_direct_gap_eV": 3.79, "band_gap_with_spin_orbit_eV": 3.57, "sizes_of_the_largest_moments_within_atomic_spheres_μB": {"Ni": 1.75}}, "ground_state": {"method": "r²SCAN+U", "program": "dft", "energy_above_hull_meV_per_atom": 27, "band_gap_eV": 2.17, "band_gap_with_spin_orbit_eV": 1.95, "magnetic_order": "antiferromagnetic"}, "notes_on_the_results": {"notes": ["The gap with spin–orbit coupling is HSE06's, less the 0.22 eV that the coupling takes from the gap in r²SCAN+U on this structure."]}, "run_times": {"this_property": ["HSE06 single point with band energies (18 atoms, 3×3×3 k-mesh, bands at 4 k-points, spin-polarised): 50 s on 16 vCPUs (Intel Xeon)."]}}